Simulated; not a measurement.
{"formula": "Hf2FeRu", "space_group": "P4/mmm", "property": "Mössbauer parameters", "of": {"nucleus": "99Ru"}, "method": {"name": "r²SCAN", "program": "dft", "known_error": "In our tests its isomer shifts missed 11 measured ones by 0.06 mm/s on average, of a range of 1.9."}, "notes": ["The parameters are for atoms at rest. Velocities are for the γ ray of 89.4 keV. The coupling is eQVzz, for the excited level's tabulated quadrupole moment Q of +231 mb (Stone, IAEA, INDC(NDS)-0833, 2021).", "The hyperfine field rests on the calculated magnetic order, leaves out its orbital and dipolar parts, which can be as large, and isn't given as a value. In our tests on two oxides, with parallel spins, it was 0.9 and 2.9 times the measured one.", "The isomer shift is against Ru metal, from the density at the nucleus by a straight line that is fitted to the measured shifts of 11 sites. Four of those are complex ions, which we calculated in salts of our own choice. We haven't compared this nucleus's calculated couplings with measured ones.", "Spin–orbit coupling is left out, which can move the gradients at and beside Hf. In our tests it moved some heavy elements' by next to nothing, and Bi's in Bi₂Se₃ by over half.", "The gradients are those of the magnetic state, whose order, uneven filling of the orbitals or slight distortion can give a site a gradient or an asymmetry that the structure's symmetry forbids.", "The remaining notes are on the crystal's structure and ground state.", "r²SCAN puts the magnetic metals Cr, Fe and Co too low in energy beside many of their compounds, so one that has been made can seem unstable, most of all where that element is among its competing phases.", "r²SCAN can give a metal moments that are too large, or that the real one lacks, and can choose the wrong order."], "caution": "Some of these results are doubtful; see the notes after them.", "values": {"sites": {"Ru": {"isomer_shift_mm_per_s": -0.05, "quadrupole_coupling_mm_per_s": 0.03, "contact_hyperfine_field_T": null}}}, "structure": {"cell": {"a": 3.195, "c": 6.343}, "sites": [["Hf", "2g", 0, 0, 0.2433], ["Fe", "1c", 0.5, 0.5, 0], ["Ru", "1d", 0.5, 0.5, 0.5]], "relaxed_in": "r²SCAN", "starting_structure": "a calculated one from the Alexandria database"}, "ground_state": {"method": "r²SCAN", "program": "dft", "energy_above_hull_meV_per_atom": 34, "magnetic_order": "antiferromagnetic"}, "notes_on_the_results": {"notes": ["At Ru, a coarser mesh of k-points changes the quadrupole coupling by 0.01 mm/s.", "So its gradient, in 10²¹ V/m², isn't given as a value: Vzz = +0.35 along c and η = 0.", "At Ru the calculation gives a contact hyperfine field of zero.", "By Löwdin's projections, Ru's d orbitals hold 7.43 electrons, and dxy + dx²−y² − (dxz + dyz)/2 − dz² is +0.02, with z along the axis of Vzz. These counts move charge from anions to cations, so they compare only between sites with like neighbours, and to about 0.03 electron. A positive imbalance makes Vzz more positive, but uneven p orbitals, which aren't counted, often outweigh it."]}, "run_times": {"this_property": ["r²SCAN single point with electric field gradients, 2 runs (8 atoms, spin-polarised): 40 s (1,452 k-points) and 50 s (3,240 k-points) on 16 vCPUs (AMD EPYC).", "r²SCAN single point (8 atoms, 1,734 k-points, spin-polarised): 59 s on 16 vCPUs (AMD EPYC).", "Together these used 40 vCPU-minutes."]}}